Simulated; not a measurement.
{"formula": "InAl3As4", "space_group": "P-43m", "property": "a dopant's or impurity's charge states, levels and formation energy", "of": {"defect": "La on In's site"}, "series": ["Guests on In's site in InAl3As4 (P-43m)", "La on In's site in different crystals"], "results": {"r²SCAN": {"method": {"name": "r²SCAN supercell at one k-point, searched from several starting structures in PBEsol, corrected for its size, and set against HSE06's band edges, with the energies of the states that are stable or nearly so from a larger supercell of 96 atoms", "program": "VASP 6.6.1 for the supercells and the alignment of the band edges, and our DFT code for the host's permittivities, gap in HSE06 and competing phases, with our own scripts for the search, the relaxations and the size correction", "known_error": "As it's run here, against 16 measured levels of s and p elements on a site (12 in Si or Ge), this method was 0.09 eV off on average, or 7% of the gap (34% at worst), where guessing mid-gap is 31% off. That passed our mark. It gave no value for 2 more. The tests of the method as it's run here weren't blind: the calculation, and our rules for which values count, were refined after results on those cases had been seen, though nothing was fitted to them. Localised holes have come out as much as 0.8 eV too deep, which for Zn in Ga₂O₃ was 108% of the measured depth. Formation energies were checked only for 8 interstitial 3d metals in Si, and were 0.43 eV (16%) from measured ones on average, and mostly too low.", "formation_energies": "They are VASP's, all raised by 0.02 eV, which is our DFT code's difference from it on single points at a charge of 0, each with its own elements. That is because VASP's PAW files here are lighter."}, "values": {"host_band_gap_in_HSE06_eV": 2.15, "stable_charges": [1, 0], "transition_levels": [{"charges": "+1/0", "rests_on": "the carrier's orbital in the distorted cell without it, which avoids self-interaction", "above_valence_band_eV": 0.1, "below_conduction_band_eV": 2.05}], "formation_energy_with_fermi_level_at_valence_band_top_eV": {"+1": 2.48, "0": 2.59, "-1": 5.13}, "formation_energy_with_fermi_level_in_mid_gap_eV": 2.59, "growth_for_these_energies": {"favours_the_defect": "most", "chemical_potentials_from_elements_at_0_K_eV": {"La": -3.61, "In": -0.74}, "in_equilibrium_with": ["the phases into which the crystal would decompose, in its place", "solid InAs from the Materials Project", "solid LaAs from the Materials Project"]}, "unpaired_electrons": {"+1": 1, "0": 0}}, "bader_charges": {"method": "Bader's partition of r²SCAN's density in our DFT code, on VASP's structures and spins, in units of e. They are usually much smaller than formal charges.", "by_the_cell's_charge": {"0": {"guest": 1.66, "atom_that_it_replaces": 0.83, "nearest_neighbours": [{"element": "As", "count": 4, "mean_charge": -1.99, "in_the_perfect_crystal": -1.78}]}}}, "second_code": {"method": "Our DFT code repeated the stable states in r²SCAN as single points on VASP's structures and spins, with its own PAW files and its own energies of the elements. It then searched each for a lower electronic state, with the spin free and the atoms held. The structures, the band edges, any change in a larger supercell and any hydrogen-like estimate are taken from the first calculation, so those aren't checked. For a localised carrier only the closed shell at its structure was repeated, since its energy is taken from that.", "levels_above_valence_band": {"(+1/0)": {"VASP_eV": 0.1, "dft_eV": 0.1, "difference_as_percent_of_the_gap": 0.0}}, "formation_energy_from_the_elements_in_mid_gap": {"VASP_eV": -0.3, "dft_eV": -0.28, "difference_as_percent": 5.4}, "search_by_charge": {"0": "It found no state more than 0.05 eV lower."}}}, "HSE06": {"method": {"name": "HSE06 supercell at one k-point, with the atoms relaxed from where r²SCAN left them after a search in PBEsol, and corrected for its size, with r²SCAN's changes of energy in a larger supercell of 96 atoms", "program": "Our DFT code, after the semilocal runs in VASP 6.6.1, with our own scripts for the search, the relaxations and the size correction", "known_error": "As it's run here, against 18 measured levels of s and p elements on a site (13 in Si or Ge), this method was 0.08 eV off on average, or 9% of the gap (36% at worst), and mostly too high, where guessing mid-gap is 32% off. That passed our mark. The tests of the method as it's run here weren't blind: the calculation, and our rules for which values count, were refined after results on those cases had been seen, though nothing was fitted to them. It usually binds a localised hole less deeply than the study in r²SCAN does."}, "values": {"host_band_gap_eV": 2.15, "stable_charges": [0], "transition_levels": []}}, "DD-RSH-CAM": {"method": {"name": "DD-RSH-CAM supercell at one k-point, with the atoms relaxed from where r²SCAN left them after a search in PBEsol, and corrected for its size, with r²SCAN's changes of energy in a larger supercell of 96 atoms", "program": "Our DFT code, after the semilocal runs in VASP 6.6.1, with our own scripts for the search, the relaxations and the size correction", "known_error": "As it's run here, against 16 measured levels of s and p elements on a site (13 in Si or Ge), this method was 0.10 eV off on average, or 10% of the gap (42% at worst), and mostly too high, where guessing mid-gap is 31% off. That passed our mark. It gave no value for 2 more. The tests of the method as it's run here weren't blind: the calculation, and our rules for which values count, were refined after results on those cases had been seen, though nothing was fitted to them. Localised holes have come out over 1 eV too deep, which for Li in MgO is over 150% of the measured depth."}, "values": {"host_band_gap_eV": 2.26, "stable_charges": [1, 0], "transition_levels": [{"charges": "+1/0", "above_valence_band_eV": 0.09, "below_conduction_band_eV": 2.17}]}}}, "agreement": "The functionals r²SCAN, HSE06 and DD-RSH-CAM disagree on whether this defect can turn positive (a donor level): in r²SCAN and DD-RSH-CAM it is stable at a charge of +1 and 0; in HSE06 at 0. A level counts here however deep it is, and needn't dope the crystal. The one level that can be compared is (+1/0): r²SCAN and DD-RSH-CAM put it 5% and 4% of the way up their gaps, and differ by 1% of the gap. These results aren't independent: the hybrids start from r²SCAN's structures and spins, or from each other's, and try no other charge, and r²SCAN takes HSE06's band edges.", "formation_energy_from_the_elements_in_mid_gap": {"about": "The guest comes from its element at 0 K, and any atom that it replaces returns to its own, so no compound limits their chemical potentials. The Fermi level is in the middle of HSE06's gap, and each method has its own lowest charge there. The elements have r²SCAN's structures and magnetic orders in each method, but for weak moments and moves worth under 0.05 eV, and any change that r²SCAN found in a larger supercell is added in each. Unless it's noted otherwise, the r²SCAN and rev-vdW-DF2 values are VASP's, shifted by our DFT code's difference from it on single points in r²SCAN. The HSE06 value comes from the same code and supercells as its levels, with no dispersion forces. The rev-vdW-DF2 value comes from single points in VASP on r²SCAN's structures and spins, at each charge within 0.5 eV of the lowest in r²SCAN. HSE06's and rev-vdW-DF2's formation energies haven't been checked against measurements. HSE06's value rests on elemental La, and a hybrid is poorly suited to a metal with partly filled d bands.", "r²SCAN": {"program": "VASP, shifted towards our DFT code", "charge": 0, "energy_eV": -0.28}, "HSE06": {"program": "our DFT code", "charge": 0, "energy_eV": -0.32, "by_charge_with_fermi_level_at_valence_band_top_eV": {"0": -0.32}}, "rev-vdW-DF2": {"program": "VASP, shifted towards our DFT code", "charge": 0, "energy_eV": -0.06}, "agreement": {"on_the_sign": "too near zero to tell", "spread_eV": 0.26, "spread_as_percent_of_the_mean_size": 118}}, "explaining_quantities": {"about": "These are for the first supercell, and the charges that came out stable, except those whose energy is only an estimate. Each functional relaxes from the last one's structure, and stops once it's predicted to gain under 8 meV more (16 in r²SCAN, after its first step), so distances may be a few hundredths of an Å off its own minimum, or still the last one's. One k-point can split bonds that should be equal, by as much as 6% for a soft centre in a narrow gap, and so a splitting of that size doesn't show a real distortion. A guest's move off its site may be false too. Orbitals are Kohn–Sham ones at the supercell's one k-point, which misses the band edges, and count from that functional's own valence-band top with no correction for the cell's charge, so they aren't transition levels. The nearest atoms needn't all be bonded.", "host_band_edges_on_r²SCAN's_structure_with_the_mean_potentials_aligned": {"r²SCAN": {"valence_band_top_eV": 0.0, "conduction_band_bottom_eV": 1.87}, "HSE06": {"valence_band_top_eV": -0.21, "conduction_band_bottom_eV": 1.94}}, "host_static_permittivity_in_r²SCAN_principal_values": [11.2, 11.2, 11.2], "r²SCAN": {"moments_and_shares": "within VASP's atomic spheres", "nearest_atoms_of_the_replaced_atom_Å": {"As": [2.61, 2.61, 2.61, 2.61]}, "by_charge": {"+1": {"nearest_atoms_Å": {"As": [2.83, 2.85, 2.86, 2.88]}, "guest_off_its_site_Å": 0.37, "largest_move_of_a_host_atom_Å": 0.64, "percent_of_the_trapped_carrier_on_the_guest": 16}, "0": {"nearest_atoms_Å": {"As": [2.85, 2.86, 2.86, 2.86]}, "guest_off_its_site_Å": 0.07, "largest_move_of_a_host_atom_Å": 0.29, "the_cell's_moment_μB": 0, "highest_filled_orbital": {"eV": -0.18, "percent_on_the_guest": 14}, "lowest_empty_orbital": {"eV": 2.19, "percent_on_the_guest": 23}}}}, "HSE06": {"moments_and_shares": "Hirshfeld's and Voronoi's, in our DFT code", "nearest_atoms_of_the_replaced_atom_Å": {"As": [2.6, 2.6, 2.6, 2.6]}, "by_charge": {"0": {"nearest_atoms_Å": {"As": [2.84, 2.84, 2.84, 2.85]}, "guest_off_its_site_Å": 0.06, "largest_move_of_a_host_atom_Å": 0.27, "the_cell's_moment_μB": 0, "highest_filled_orbital": {"eV": -0.27, "percent_on_the_guest": 8}, "lowest_empty_orbital": {"eV": 2.51, "percent_on_the_guest": 6}}}}, "DD-RSH-CAM": {"moments_and_shares": "Hirshfeld's and Voronoi's, in our DFT code", "nearest_atoms_of_the_replaced_atom_Å": {"As": [2.61, 2.61, 2.61, 2.61]}, "by_charge": {"+1": {"nearest_atoms_Å": {"As": [2.85, 2.87, 2.87, 2.88]}, "guest_off_its_site_Å": 0.41, "largest_move_of_a_host_atom_Å": 0.67, "the_cell's_moment_μB": 1, "moment_on_the_guest_μB": 0.12, "highest_filled_orbital": {"eV": -0.35, "percent_on_the_guest": 6}, "lowest_empty_orbital": {"eV": 0.57, "percent_on_the_guest": 10}}, "0": {"nearest_atoms_Å": {"As": [2.84, 2.84, 2.84, 2.85]}, "guest_off_its_site_Å": 0.06, "largest_move_of_a_host_atom_Å": 0.26, "the_cell's_moment_μB": 0, "highest_filled_orbital": {"eV": -0.27, "percent_on_the_guest": 9}, "lowest_empty_orbital": {"eV": 2.61, "percent_on_the_guest": 6}}}}}, "structure": {"host": {"relaxed_in": "r²SCAN", "relaxed_by": "our DFT code", "cell": {"a": 5.781}, "sites": [["In", "1a", 0, 0, 0], ["Al", "3c", 0, 0.5, 0.5], ["As", "4e", 0.2605, 0.2605, 0.2605]], "starting_structure": "an ordered model of a disordered alloy, made by putting other elements into a structure from the Materials Project or the Crystallography Open Database and relaxing it with the learned potential PET-OMat"}, "defect_in_r²SCAN": {"supercell_vectors_Å": [[-5.781, -5.781, 5.781], [-5.781, 5.781, 5.781], [-5.781, 0.0, -11.561]], "the_16_nearest_atoms_from_the_guest_by_charge_Å": {"+1": [["As", -1.77, 1.29, -1.79], ["As", -1.72, -1.84, 1.34], ["As", 1.34, -1.83, -1.74], ["As", 1.7, 1.59, 1.69], ["Al", -0.22, 2.73, 2.8], ["Al", 2.83, 2.72, -0.22], ["Al", 2.82, -0.32, 2.81], ["Al", -3.1, 2.63, -0.22], ["Al", -0.2, 2.64, -3.12], ["Al", -3.09, -0.31, 2.69], ["Al", 2.71, -0.3, -3.09], ["Al", 2.71, -3.18, -0.21], ["Al", -0.2, -3.19, 2.7], ["Al", -3.09, -0.28, -3.11], ["Al", -3.08, -3.19, -0.2], ["Al", -0.19, -3.19, -3.1]], "0": [["As", -1.67, 1.59, -1.68], ["As", -1.6, -1.73, 1.62], ["As", 1.68, 1.59, 1.69], ["As", 1.62, -1.73, -1.61], ["Al", -2.94, 2.86, -0.02], ["Al", -0.01, 2.87, -2.94], ["Al", 0.02, 2.87, 2.94], ["Al", 2.95, 2.86, 0.03], ["Al", -2.92, -0.11, 2.91], ["Al", 2.93, -0.11, -2.9], ["Al", -2.94, -0.07, -2.94], ["Al", 2.94, -0.07, 2.95], ["Al", -2.92, -3.01, 0.02], ["Al", 2.93, -3.01, 0.0], ["Al", 0.01, -3.02, -2.93], ["Al", 0.0, -3.02, 2.94]]}}}, "notes": {"on all the methods": ["Charges from +2 to −4 were calculated, in a supercell of 48 atoms whose images lie 10.0 Å apart. There, at one mean-value k-point, away from Γ, VASP relaxed 50 defect structures with PBEsol, and then, with r²SCAN, the best at each charge that the defect held. A relaxation stops, often at its first step in the second functional, once it is predicted to gain under 4 meV more in the first or 8 meV in the second (16 after its first step), and that gain is counted. One that runs out of steps may have up to 50 meV left. The size correction (after Kumagai and Oba) uses a static permittivity of 11.2. Of the structures in PBEsol, 12 began from random distortions, at charges of +1, 0 and −1. Where PBEsol left other forms near the best there, the lowest few were relaxed in r²SCAN too. Last, nine in PBEsol began from the best structure of a nearby charge. That stage found no clearly lower state that is counted.", "An electron that might trap itself beside it wasn't sought.", "Only the nearest neighbours are listed, so longer bonds may be left out.", "Every value leaves out spin–orbit coupling, which in r²SCAN narrows the host's gap by 0.10 eV (5%).", "The host was relaxed with its symmetry kept. On a coarser k-mesh that both codes took, VASP's gap with the supercell's PAW files differs from our DFT code's in HSE06 by +0.001 eV (+0.0%), and in DD-RSH-CAM by +0.015 eV (+0.7%).", "DD-RSH-CAM's share of exact exchange comes from the electronic permittivity in r²SCAN, and wasn't made self-consistent. Fitted to the screening in the random-phase approximation on r²SCAN's bands, its inverse range is 1.19 Å⁻¹.", "The search can still miss a lower structure. In 91 settled defects of a random sample, twelve further random starting structures at each charge that they held lowered the least energy at some Fermi level by over 0.1 eV in 11, in r²SCAN's first supercell. The median of those falls was 0.4 eV (17% of the gap), and the largest 1.9 eV. Counting unstable charges too, 27 of 424 states fell by over 0.1 eV. This record's values include no such further random structures.", "To scale any error here, 0.1 eV is 4.6% of this crystal's gap in HSE06. The tests and other runs of ours that the methods' notes cite mostly used earlier builds of the programs."], "on r²SCAN": ["Aligned by the mean electrostatic potential, HSE06's valence-band top lies 0.21 eV below r²SCAN's, and its conduction-band bottom 0.07 eV above r²SCAN's, whose gap is 1.87 eV with the supercell's settings. Unless it is said below, a deep level stays put while those edges move, so its depth changes by that edge's shift.", "With r²SCAN, VASP also relaxed the states that are stable or nearly so in a larger supercell, of 96 atoms whose images lie 14.2 Å apart, and corrected them likewise. That changed their energies by +0.08 eV at +1, −0.02 eV at +1 with the hole trapped and +0.01 eV at 0. The results include those changes, while the structures are the first cell's. Any other charge takes the change of the nearest one that was repeated without a trapped carrier. Counting from the valence-band top, the first cell alone gave (+1/0) at 0.07 eV.", "At the level (+1/0) the hole is localised on and around one As (one with 3 Al and 1 La neighbours), though it is at the point of spreading. Its energy is taken from the orbital that it empties, in the distorted cell with that orbital filled, since r²SCAN would spread it out, and moves with the valence-band top from r²SCAN to HSE06. No negative state was found to be stable in the gap (though the crossing (0/−1) lies only 0.39 eV inside the conduction band).", "At a charge of 0, it has 4 As at 2.86 Å, where In had 4 As at 2.61 Å. At a charge of +1 the defect has the localised hole. 38% of its orbital is on one As, with 16% on one La nearby. The As's 3 bonds to Al, of 2.44 Å, lengthen by 0.04 Å, and its bond to La, of 2.86 Å, lengthens by 0.02 Å. The As moves 0.24 Å relative to those neighbours.", "These energies put the crystal 11 meV per atom above its competing phases of other formulas, which is within the functional's error, so it is taken as level with them, which narrows the chemical potentials' range or fixes them.", "Where La has a partly filled d or f shell, its levels are less sure, since r²SCAN misplaces such a shell.", "These further numbers aren't settled. The distortion that traps the hole costs 0.21 eV, so that its light would peak at 1.83 eV.", "With the Fermi level at the valence-band top, the formation energy is 8.04 eV at a charge of −2, 10.98 eV at −3 and 14.24 eV at −4. By these runs those charges are never stable, and in a larger cell the defect may not keep them.", "At a charge of −1, where it isn't stable, the last carriers may be the band's own, which only so small a cell holds near the defect. At a charge of +1 the hole is no deeper than so loose a carrier can come out too deep, so it may not be localised at all. In GaN, two holes that spread as far over their neighbours as this one still came out about 0.2 eV too deep, or 6% of its gap, in the larger supercell. The level (+1/0) lies so near the valence-band top that the charge +1 may not be stable.", "The chemical potentials rest on energies at 0 K in r²SCAN, by our DFT code, of the elements, the host and any competing phases, each relaxed within its symmetry and searched for lower magnetic states in small cells. Those phases were picked from lists of known and predicted crystals by earlier calculations and learned potentials' estimates, so one may have been missed. Unmeasured cells that seem to be only the host with a little of the guest weren't counted.", "The formation energy depends only on the difference between the two chemical potentials, and other pairs may give the same."], "on HSE06": ["Our DFT code then relaxed the perfect cell and eight of the defect's structures in HSE06, on the same lattice. The perfect cell's atoms moved by up to 0.01 Å, which gained 0.00 eV, and the defect's structures were given the same moves beforehand. The valence-band top and the gap of 2.15 eV are HSE06's by our DFT code for the crystal's own cell, whose atoms were relaxed likewise, but on a k-mesh and with its symmetry kept. That hardly changed the gap.", "At each structure's end our DFT code searched for a lower electronic state, with the net spin free. The atoms were held in that search, so it can miss a state that is lower only once they have moved. For the states that count it found none more than 0.03 eV lower.", "With r²SCAN, VASP also relaxed the states that are stable or nearly so in a larger supercell, of 96 atoms whose images lie 14.2 Å apart, and corrected them likewise. That changed their energies by −0.02 eV at +1 and +0.01 eV at 0. HSE06 wasn't run in that cell, and its energies at those charges are given the same changes. Any other charge takes the change of the nearest one that was repeated without a trapped carrier. Where its own hole is spread and not trapped, that state takes the change of the one without it.", "The defect is neutral at every Fermi level, with no level found in the gap. No positive state was found to be stable in the gap (though the crossing (+1/0) lies only 0.01 eV inside the valence band). No negative state was found to be stable in the gap (though the crossing (0/−1) lies only 0.32 eV inside the conduction band).", "Counting from the valence-band top, the study from r²SCAN's energies, in the same gap, has (+1/0) at 0.11 eV. That study's energy at a charge of +1 isn't plain r²SCAN's, whose self-interaction tends to spread a carrier. The trapped hole's energy is taken from its orbital, as calculated in the same structure without that carrier.", "At a charge of 0, it has 4 As at 2.84 Å, where In had 4 As at 2.60 Å.", "The defect's own relaxation in HSE06 gained 0.01 eV at +1, 0.01 eV at 0, 0.01 eV at −1, 0.02 eV at −2, 0.01 eV at −3 and 0.01 eV at −4.", "Where La has a partly filled d or f shell, its levels are less sure, since its starting structures and spins come from semilocal functionals, and a hybrid too can misplace such a shell.", "These further numbers aren't settled. A state at a charge of +2 isn't counted, since a carrier is held only weakly or loosely, and a distortion that wasn't calculated might trap it. If it is counted, then by HSE06's own states, at +2, +1, 0, −1, −2, −3 and −4, the uncounted state at a charge of +2 misses being stable by 0.40 eV. The energy of so spread a hole depends on the cell. At its one k-point, the perfect crystal's highest filled level lies 0.48 eV below the valence-band top, and the hole gains up to 0.11 eV by exchange with itself."], "on DD-RSH-CAM": ["Our DFT code then relaxed the perfect cell and eight of the defect's structures in DD-RSH-CAM, on the same lattice. The perfect cell's atoms hardly moved. The valence-band top and the gap of 2.26 eV are DD-RSH-CAM's by our DFT code for the crystal's own cell, whose atoms were relaxed likewise, but on a k-mesh and with its symmetry kept. That hardly changed the gap. DD-RSH-CAM's share of exact exchange falls from 100% at short range to 11% at long range, which is the inverse of the crystal's electronic permittivity, and is half way between at 0.4 Å.", "At each structure's end our DFT code searched for a lower electronic state, with the net spin free. The atoms were held in that search, so it can miss a state that is lower only once they have moved. At a charge of −2 it found a state 0.06 eV lower, with a net moment of 0.0 μB, which isn't counted, since a carrier is in a band or a wide orbital there, which gains too much by exchange with itself in so small a cell. At a charge of −4 the state that counts is that search's, with no net spin, and lies 0.09 eV below the state with two unpaired electrons from which the search began, which is part of its gain on relaxing.", "With r²SCAN, VASP also relaxed the states that are stable or nearly so in a larger supercell, of 96 atoms whose images lie 14.2 Å apart, and corrected them likewise. That changed their energies by −0.02 eV at +1 and +0.01 eV at 0. DD-RSH-CAM wasn't run in that cell, and its energies at those charges are given the same changes. Any other charge takes the change of the nearest one that was repeated without a trapped carrier. Where its own hole is spread and not trapped, that state takes the change of the one without it.", "As the Fermi level rises through the gap, the defect's charge goes from +1 to 0. (+1/0) lies 0.09 eV above the valence-band top and 2.17 eV below the conduction-band bottom. No negative state was found to be stable in the gap (though the crossing (0/−1) lies only 0.22 eV inside the conduction band).", "Counting from the valence-band top, the study from r²SCAN's energies, in HSE06's gap of 2.2 eV, has (+1/0) at 0.11 eV. That puts (+1/0) 2.05 eV below HSE06's conduction-band bottom. That study's energy at a charge of +1 isn't plain r²SCAN's, whose self-interaction tends to spread a carrier. The trapped hole's energy is taken from its orbital, as calculated in the same structure without that carrier.", "At a charge of 0, it has 4 As at 2.84 Å, where In had 4 As at 2.61 Å. At a charge of +1, with one unpaired electron and 39% of the atoms' spin on one As, it has 4 As at 2.87 Å, where In had 4 As at 2.61 Å, and lies 0.4 Å off the site.", "The defect's own relaxation in DD-RSH-CAM gained 0.01 eV at +1, 0.01 eV at 0, 0.01 eV at −1, 0.03 eV at −2, 0.01 eV at −3 and 0.10 eV at −4.", "Where La has a partly filled d or f shell, its levels are less sure, since its starting structures and spins come from semilocal functionals, and a hybrid too can misplace such a shell.", "These further numbers aren't settled. A state at a charge of +2 isn't counted, since a carrier is held only weakly or loosely, and a distortion that wasn't calculated might trap it. If it is counted, then by DD-RSH-CAM's own states, at +2, +1, 0, −1, −2, −3 and −4, the uncounted state at a charge of +2 misses being stable by 0.27 eV. The energy of so spread a hole depends on the cell. At its one k-point, the perfect crystal's highest filled level lies 0.48 eV below the valence-band top, and the hole gains up to 0.20 eV by exchange with itself.", "The level (+1/0) lies so near the valence-band top that the charge +1 may not be stable.", "The search can miss holes that are trapped on separate anions, and the hybrid was given a further start for them only where its notes say so, on one choice of atoms. So a state with several holes may lie lower than any here, by some tenths of an eV or more, which would move or add levels on the valence band's side."]}, "run_times": ["HSE06 single point, with a search for lower states, in our DFT code (48 atoms): 124 s on 8 vCPUs (AMD EPYC).", "HSE06 relaxation, with a search for lower states, in our DFT code, 9 runs (48 atoms): 80 to 1,600 s each on 8 vCPUs (AMD EPYC, Intel Xeon).", "HSE06 band edges of the host in our DFT code, 2 runs (8 atoms): 7 to 12 s each on 16 vCPUs (AMD EPYC).", "HSE06 relaxation of the host's own cell in our DFT code (8 atoms): 13 s on 8 vCPUs (AMD EPYC).", "DD-RSH-CAM single point, with a search for lower states, in our DFT code (48 atoms): 121 s on 8 vCPUs (AMD EPYC).", "DD-RSH-CAM relaxation, with a search for lower states, in our DFT code, 9 runs (48 atoms): 56 to 925 s each on 8 vCPUs (AMD EPYC, Intel Xeon).", "DD-RSH-CAM band edges of the host in our DFT code, 2 runs (8 atoms): 8 to 15 s each on 16 vCPUs (AMD EPYC).", "DD-RSH-CAM relaxation of the host's own cell in our DFT code (8 atoms): 19 s on 8 vCPUs (AMD EPYC).", "HSE06 single point of a reference in our DFT code, 2 runs (1 to 4 atoms): 15 to 62 s each on 8 vCPUs (AMD EPYC).", "r²SCAN single point, with a search for lower states, in our DFT code, 3 runs (48 atoms): 37 to 44 s each on 8 vCPUs (AMD EPYC).", "r²SCAN single point of a reference in our DFT code, 2 runs (1 to 4 atoms): 3 to 6 s each on 8 vCPUs (AMD EPYC)."]}